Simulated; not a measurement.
{"formula": "YScMg2Ag4", "space_group": "R-3m", "property": "optical response and colour of a metal", "method": {"name": "r²SCAN", "program": "dft", "known_error": "In our tests on 21 metals, its reflectance near 633 nm missed the measured one by 4 percentage points in the median, but by 19 to 28 in copper, TiN and AuAl₂, and in an earlier test by 38 in VN."}, "notes": ["The spectrum is that of independent particles, without local fields or spin–orbit coupling. The free electrons' damping isn't calculated, but taken as 0.1 eV. The transitions between bands are smeared by 0.1 eV, and their lifetimes, which would smooth peaks and dips, are left out.", "A reflectance is a flat surface's at normal incidence, and the colour is that of its mirror reflection in daylight. They and ε are means over polarisations. The film is free-standing and has that mean ε, and the sunlight is AM1.5G. The sphere is far smaller than the wavelength, and a value for a range is a mean over photon energy.", "r²SCAN puts the filled d bands of Ag too high, so any transitions from them begin too low, in a true metal by some tenths of an eV.", "The lowest plasmon is taken as the first energy at which ε₁ rises through zero with an ε₂ under 2, or under 5 if that zero is sharp. The strongest peak of energy loss can lie far higher. Over 8 eV ε₁ often grazes zero, so the plasmon can be many eV wide, and another zero could have counted. Its energy hasn't been tested against measurement."], "values": {"unscreened_plasma_energy_of_free_electrons_eV": 5.0, "least_unscreened_plasma_energy_over_polarisations_eV": 4.85, "polarisation_of_plasmon_and_onset": "none, as they are those of the mean ε", "lowest_plasmon_eV": 11.31, "interband_onset_eV": null, "reflectance_percent": {"450 nm": 44, "550 nm": 49, "633 nm": 57, "650 nm": 61}, "permittivity_at_633_nm": {"ε1": -5.2, "ε2": 7.0}, "interband_ε2": {"0.5 eV": 93, "0.75 eV": 35, "1 eV": 17, "1.25 eV": 11, "1.5 eV": 8.8, "2 eV": 6.9, "3 eV": 6.6, "5 eV": 7.6}, "plasmonic_quality_−ε1/ε2_at_633_nm": 0.74, "colour_CIELAB": {"L*": 76, "a*": 2, "b*": 5, "C*": 6}, "sunlight_absorbed_by_an_opaque_piece_percent": 32, "daylight_through_a_10_nm_film_percent": 45, "width_of_hyperbolic_range_eV": 0.0, "absorption_of_a_small_sphere_in_water_um2_per_um3": {"400 to 700 nm": 33, "700 to 1350 nm": 5.1}, "mean_interband_ε2_from_800_to_2500_nm": 26}, "structure": {"cell": {"a": 4.816, "c": 23.899}, "sites": [["Y", "3a", 0, 0, 0], ["Sc", "3b", 0, 0, 0.5], ["Mg", "6c", 0, 0, 0.2478], ["Ag", "6c", 0, 0, 0.1278], ["Ag", "6c", 0, 0, 0.3806]], "relaxed_in": "r²SCAN", "starting_structure": "a calculated one from the Alexandria database"}, "ground_state": {"method": "r²SCAN", "program": "dft", "energy_above_hull_meV_per_atom": 4, "magnetic_order": "none"}, "notes_on_the_results": {"notes": ["The free electrons' plasma energy is 5.00 eV (5.1 across c and 4.9 along c). The mean ε₁ first rises through zero at 3.55 eV, but with an ε₂ of 5.5 that is too damped to count as a plasmon. The lowest zero that is sharp, or has little loss, is the plasmon at 11.31 eV.", "Up to 8 eV, the mean ε₂ of the transitions between bands has local peaks of 8.6 at 2.4 eV and 7.9 at 5.3 eV. It is already over 1 at 0.3 eV, the lowest energy that is looked at, so no onset is given. A clear window, in which it stays under 1 just above the plasmon, is looked for only where the plasmon lies under 5 eV.", "At 633 nm, depending on the polarisation, it reflects 56% across c and 59% along c, a contrast of 3 points.", "Between 0.5 and 5 eV, a small sphere of it in water absorbs with its most prominent peak at 3.42 eV, where its cross-section for each volume is 50 μm² per μm³ and ε is −0.76 + 5.7i for the polarisation that absorbs most. By 5 eV that cross-section has risen further, to 60. The sphere's plasmon needs ε₁ near −3.5 and a small ε₂.", "From 4.47 eV to 4.74 eV, ε₁ is negative for one polarisation and positive for another, and that is the widest of several such stretches. But to count as hyperbolic it has to be larger in size than ε₂ in both, and no such range is 0.05 eV wide. Within that stretch it comes nearest at 4.64 eV, where ε is 0.66 + 7.5i across c and −0.19 + 6.7i along c."]}, "run_times": {"this_property": ["r²SCAN single point with independent-particle optics (8 atoms, 392 k-points, 117 bands, k·p interpolation between the k-points): 68 s on 4 vCPUs (AMD EPYC)."]}}